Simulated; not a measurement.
{"formula": "Sr5Bi2Sb2", "space_group": "Cmce", "property": "band gap under pressure", "method": {"name": "r²SCAN+rVV10, from cells of slightly less and more volume with the shape and atoms relaxed, at 0 K", "program": "dft", "known_error": "In our tests of r²SCAN on nine mostly stiff crystals without moments, the gap's dE/d ln V was on average 1.0 eV from the measured one and its dE/dP 7 meV per GPa, though a soft crystal's error per GPa can be many times that."}, "notes": ["The remaining notes are on the crystal's structure and ground state.", "Without spin–orbit coupling, the gap in r²SCAN+rVV10 of a compound of Pb, Bi or Po can be far wider than the real one, as it is in PbTe and Bi₂Te₃."], "caution": "Some of these results are doubtful; see the notes after them.", "values": {"gap_slope_with_pressure_meV_per_GPa": -47.2, "gap_slope_with_log_volume_eV": 1.62, "least_direct_gap_slope_with_log_volume_eV": 1.01, "hydrostatic_bulk_modulus_GPa": 34.3}, "structure": {"cell": {"a": 17.157, "b": 8.697, "c": 8.717}, "sites": [["Sr", "4a", 0, 0, 0], ["Sr", "16g", 0.1443, 0.1685, 0.3347], ["Bi", "8d", 0.199, 0, 0], ["Sb", "8f", 0, 0.1178, 0.6181]], "relaxed_in": "r²SCAN+rVV10", "starting_structure": "a calculated one from the Alexandria database"}, "ground_state": {"method": "r²SCAN+rVV10", "program": "dft", "energy_above_hull_meV_per_atom": 8, "band_gap_eV": 0.07, "band_gap_with_spin_orbit_eV": 0.0, "magnetic_order": "none"}, "notes_on_the_results": {"notes": ["With 1% less and more volume (steps of 0.01 in ln V), and the shape and atoms relaxed, the pressure changes by +0.35 and −0.34 GPa, which is a bulk modulus of 34.3 GPa. Each 1% of volume changes a by 0.37%, b by 0.31% and c by 0.32%.", "The r²SCAN+rVV10 gap changes by −17 meV when squeezed and by +15 meV when stretched, so dE/d ln V is 1.62 eV and dE/dP is −47.2 meV per GPa.", "The least direct gap changes by −11 meV when squeezed and by +9 meV when stretched, so its dE/d ln V is 1.01 eV and its dE/dP is −29.5 meV per GPa.", "Spin–orbit coupling closes the gap in r²SCAN+rVV10, so these values, which leave it out, may be far off.", "The remaining notes are on the crystal's structure and ground state.", "Spin–orbit coupling takes the ground state's density of states at the Fermi level from 0.00 to 0.25 per eV per atom."]}, "run_times": {"this_property": ["r²SCAN+rVV10 relaxation in a fixed cell, 6 runs (18 atoms, 72 k-points): from 7 s (1 step) to 30 s (4 steps) on 16 vCPUs, summing to 89 s.", "r²SCAN+rVV10 single point with band energies, 3 runs (18 atoms, 36 k-points, bands at 66 k-points): 12 to 13 s each on 16 vCPUs (AMD EPYC), summing to 38 s.", "Together these used 34 vCPU-minutes."]}}